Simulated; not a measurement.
{"formula": "LaBiO3", "space_group": "Pnma", "property": "infrared spectrum", "method": {"name": "r²SCAN, from the harmonic vibrations at Γ and the Born charges", "program": "dft", "known_error": "In our tests of r²SCAN on 200 measured infrared and Raman lines of 41 crystals, half of the frequencies were within 1.6% and nine in ten within 7%, soft ones worst, but no intensity was compared with a measurement."}, "notes": ["By symmetry, the optical modes are 7Ag + 5B1g + 7B2g + 5B3g, seen in Raman spectra alone; 9B1u + 7B2u + 9B3u, seen in infrared spectra alone; and 8Au, seen in neither.", "Only a few kinds of bond are examined in naming a mode's motion, so it may also stretch others.", "The lines are at their harmonic, transverse frequencies. Stability away from Γ wasn't calculated. Intensities are areas, averaged over directions and for a mole of the formula as it's written. A relative one has the largest as 100, and is null where symmetry forbids the line. Brackets give the direction of the field that is absorbed. Only the main shares of the kinetic energy are given.", "The values leave out spin–orbit coupling.", "The remaining notes are on the crystal's structure and ground state.", "With spin–orbit coupling a gap in r²SCAN is usually too narrow, so it needn't be nearer the real one than the gap without."], "caution": "Some of these results are doubtful; see the notes after them.", "structure": {"cell": {"a": 6.55, "b": 8.756, "c": 6}, "sites": [["La", "4a", 0, 0, 0], ["Bi", "4c", 0.0225, 0.25, 0.4868], ["O", "4c", 0.4345, 0.25, 0.6736], ["O", "8d", 0.1728, 0.5764, 0.6508]], "relaxed_in": "r²SCAN", "starting_structure": "a calculated one from the Alexandria database"}, "values": {"infrared_active_lines": 25, "strongest_line_cm-1": 393, "its_intensity_km_per_mol": 754, "total_intensity_km_per_mol": 4810, "highest_polar_longitudinal_frequency_cm-1": 607, "lines": [{"frequency_cm-1": 52, "symmetry": "B1u (∥ c)", "relative_intensity": 0, "raman_active": false, "kinetic_energy": "Bi 71%, La 23%", "motion": "shifts BiO₃ groups"}, {"frequency_cm-1": 56, "symmetry": "B2u (∥ b)", "relative_intensity": 11, "raman_active": false, "kinetic_energy": "La 56%, O 36%"}, {"frequency_cm-1": 57, "symmetry": "B3u (∥ a)", "relative_intensity": 0, "raman_active": false, "kinetic_energy": "Bi 61%, La 32%", "motion": "shifts BiO₃ groups"}, {"frequency_cm-1": 60, "symmetry": "Au", "relative_intensity": null, "raman_active": false, "kinetic_energy": "Bi 57%, O 27%, La 16%"}, {"frequency_cm-1": 71, "symmetry": "B3g", "relative_intensity": null, "raman_active": true, "kinetic_energy": "Bi 83%, O 17%", "motion": "shifts BiO₃ groups"}, {"frequency_cm-1": 74, "symmetry": "B1g", "relative_intensity": null, "raman_active": true, "kinetic_energy": "Bi 82%, O 18%", "motion": "shifts BiO₃ groups"}, {"frequency_cm-1": 75, "symmetry": "Au", "relative_intensity": null, "raman_active": false, "kinetic_energy": "La 62%, O 37%"}, {"frequency_cm-1": 90, "symmetry": "Ag", "relative_intensity": null, "raman_active": true, "kinetic_energy": "Bi 93%", "motion": "shifts BiO₃ groups"}, {"frequency_cm-1": 95, "symmetry": "B2g", "relative_intensity": null, "raman_active": true, "kinetic_energy": "Bi 93%", "motion": "shifts BiO₃ groups"}, {"frequency_cm-1": 95, "symmetry": "Au", "relative_intensity": null, "raman_active": false, "kinetic_energy": "La 54%, Bi 28%, O 18%"}, {"frequency_cm-1": 104, "symmetry": "B2u (∥ b)", "relative_intensity": 20, "raman_active": false, "kinetic_energy": "La 49%, O 45%"}, {"frequency_cm-1": 105, "symmetry": "B2g", "relative_intensity": null, "raman_active": true, "kinetic_energy": "Bi 94%", "motion": "shifts BiO₃ groups"}, {"frequency_cm-1": 105, "symmetry": "Au", "relative_intensity": null, "raman_active": false, "kinetic_energy": "La 60%, O 31%"}, {"frequency_cm-1": 111, "symmetry": "Ag", "relative_intensity": null, "raman_active": true, "kinetic_energy": "Bi 92%", "motion": "shifts BiO₃ groups"}, {"frequency_cm-1": 117, "symmetry": "B3u (∥ a)", "relative_intensity": 8, "raman_active": false, "kinetic_energy": "La 62%, Bi 35%"}, {"frequency_cm-1": 119, "symmetry": "B2u (∥ b)", "relative_intensity": 19, "raman_active": false, "kinetic_energy": "La 62%, O 21%, Bi 18%"}, {"frequency_cm-1": 125, "symmetry": "B1u (∥ c)", "relative_intensity": 0, "raman_active": false, "kinetic_energy": "La 67%, Bi 25%"}, {"frequency_cm-1": 137, "symmetry": "B3u (∥ a)", "relative_intensity": 22, "raman_active": false, "kinetic_energy": "La 57%, O 40%"}, {"frequency_cm-1": 149, "symmetry": "B1u (∥ c)", "relative_intensity": 30, "raman_active": false, "kinetic_energy": "La 66%, O 25%"}, {"frequency_cm-1": 153, "symmetry": "Au", "relative_intensity": null, "raman_active": false, "kinetic_energy": "La 95%"}, {"frequency_cm-1": 154, "symmetry": "B2u (∥ b)", "relative_intensity": 0, "raman_active": false, "kinetic_energy": "La 89%"}, {"frequency_cm-1": 155, "symmetry": "B1u (∥ c)", "relative_intensity": 0, "raman_active": false, "kinetic_energy": "La 79%"}, {"frequency_cm-1": 168, "symmetry": "B3u (∥ a)", "relative_intensity": 0, "raman_active": false, "kinetic_energy": "La 48%, O 33%, Bi 19%"}, {"frequency_cm-1": 184, "symmetry": "B3u (∥ a)", "relative_intensity": 10, "raman_active": false, "kinetic_energy": "O 59%, La 34%"}, {"frequency_cm-1": 193, "symmetry": "Ag", "relative_intensity": null, "raman_active": true, "kinetic_energy": "O 96%", "motion": "turns BiO₃ groups"}, {"frequency_cm-1": 199, "symmetry": "B1g", "relative_intensity": null, "raman_active": true, "kinetic_energy": "O 88%", "motion": "turns BiO₃ groups"}, {"frequency_cm-1": 206, "symmetry": "B1u (∥ c)", "relative_intensity": 32, "raman_active": false, "kinetic_energy": "O 68%, Bi 16%, La 16%", "motion": "bends BiO₃ groups"}, {"frequency_cm-1": 207, "symmetry": "B3g", "relative_intensity": null, "raman_active": true, "kinetic_energy": "O 88%", "motion": "turns BiO₃ groups"}, {"frequency_cm-1": 227, "symmetry": "B3u (∥ a)", "relative_intensity": 19, "raman_active": false, "kinetic_energy": "O 65%, La 25%", "motion": "bends BiO₃ groups"}, {"frequency_cm-1": 227, "symmetry": "B1u (∥ c)", "relative_intensity": 13, "raman_active": false, "kinetic_energy": "O 87%", "motion": "turns BiO₃ groups"}, {"frequency_cm-1": 245, "symmetry": "B2g", "relative_intensity": null, "raman_active": true, "kinetic_energy": "O 96%", "motion": "turns BiO₃ groups"}, {"frequency_cm-1": 245, "symmetry": "Au", "relative_intensity": null, "raman_active": false, "kinetic_energy": "O 91%", "motion": "turns BiO₃ groups"}, {"frequency_cm-1": 256, "symmetry": "B2u (∥ b)", "relative_intensity": 25, "raman_active": false, "kinetic_energy": "O 93%", "motion": "turns BiO₃ groups"}, {"frequency_cm-1": 262, "symmetry": "Ag", "relative_intensity": null, "raman_active": true, "kinetic_energy": "O 97%", "motion": "bends BiO₃ groups"}, {"frequency_cm-1": 278, "symmetry": "B2g", "relative_intensity": null, "raman_active": true, "kinetic_energy": "O 99%", "motion": "bends BiO₃ groups"}, {"frequency_cm-1": 292, "symmetry": "Au", "relative_intensity": null, "raman_active": false, "kinetic_energy": "O 97%", "motion": "bends BiO₃ groups"}, {"frequency_cm-1": 299, "symmetry": "B1u (∥ c)", "relative_intensity": 47, "raman_active": false, "kinetic_energy": "O 93%", "motion": "bends BiO₃ groups"}, {"frequency_cm-1": 301, "symmetry": "B3u (∥ a)", "relative_intensity": 77, "raman_active": false, "kinetic_energy": "O 93%", "motion": "bends BiO₃ groups"}, {"frequency_cm-1": 305, "symmetry": "B1g", "relative_intensity": null, "raman_active": true, "kinetic_energy": "O 100%", "motion": "stretches La–O"}, {"frequency_cm-1": 314, "symmetry": "B2u (∥ b)", "relative_intensity": 45, "raman_active": false, "kinetic_energy": "O 97%", "motion": "bends BiO₃ groups"}, {"frequency_cm-1": 324, "symmetry": "Ag", "relative_intensity": null, "raman_active": true, "kinetic_energy": "O 100%", "motion": "bends BiO₃ groups"}, {"frequency_cm-1": 334, "symmetry": "B3g", "relative_intensity": null, "raman_active": true, "kinetic_energy": "O 100%", "motion": "bends BiO₃ groups"}, {"frequency_cm-1": 347, "symmetry": "B1g", "relative_intensity": null, "raman_active": true, "kinetic_energy": "O 99%", "motion": "stretches La–O"}, {"frequency_cm-1": 388, "symmetry": "B2g", "relative_intensity": null, "raman_active": true, "kinetic_energy": "O 96%", "motion": "stretches Bi–O antisymmetrically"}, {"frequency_cm-1": 390, "symmetry": "Au", "relative_intensity": null, "raman_active": false, "kinetic_energy": "O 95%", "motion": "stretches Bi–O antisymmetrically"}, {"frequency_cm-1": 392, "symmetry": "B2u (∥ b)", "relative_intensity": 89, "raman_active": false, "kinetic_energy": "O 95%", "motion": "stretches Bi–O antisymmetrically"}, {"frequency_cm-1": 393, "symmetry": "B1u (∥ c)", "relative_intensity": 100, "raman_active": false, "kinetic_energy": "O 93%", "motion": "stretches Bi–O antisymmetrically"}, {"frequency_cm-1": 403, "symmetry": "B3g", "relative_intensity": null, "raman_active": true, "kinetic_energy": "O 96%", "motion": "stretches Bi–O antisymmetrically"}, {"frequency_cm-1": 432, "symmetry": "B3u (∥ a)", "relative_intensity": 0, "raman_active": false, "kinetic_energy": "O 92%", "motion": "stretches Bi–O antisymmetrically"}, {"frequency_cm-1": 439, "symmetry": "Ag", "relative_intensity": null, "raman_active": true, "kinetic_energy": "O 95%", "motion": "stretches Bi–O antisymmetrically"}, {"frequency_cm-1": 492, "symmetry": "B3g", "relative_intensity": null, "raman_active": true, "kinetic_energy": "O 99%", "motion": "turns BiO₃ groups"}, {"frequency_cm-1": 494, "symmetry": "B2g", "relative_intensity": null, "raman_active": true, "kinetic_energy": "O 99%", "motion": "stretches La–O"}, {"frequency_cm-1": 501, "symmetry": "Ag", "relative_intensity": null, "raman_active": true, "kinetic_energy": "O 97%", "motion": "stretches Bi–O symmetrically"}, {"frequency_cm-1": 517, "symmetry": "B3u (∥ a)", "relative_intensity": 61, "raman_active": false, "kinetic_energy": "O 95%", "motion": "stretches Bi–O symmetrically"}, {"frequency_cm-1": 538, "symmetry": "B1g", "relative_intensity": null, "raman_active": true, "kinetic_energy": "O 95%", "motion": "stretches Bi–O antisymmetrically"}, {"frequency_cm-1": 540, "symmetry": "B2g", "relative_intensity": null, "raman_active": true, "kinetic_energy": "O 97%", "motion": "stretches Bi–O symmetrically"}, {"frequency_cm-1": 543, "symmetry": "B1u (∥ c)", "relative_intensity": 7, "raman_active": false, "kinetic_energy": "O 96%", "motion": "stretches Bi–O symmetrically"}]}, "ground_state": {"method": "r²SCAN", "program": "dft", "energy_above_hull_meV_per_atom": 79, "magnetic_order": "none"}, "notes_on_the_results": {"notes": ["The second strongest line, at 392 cm⁻¹, is 89% as strong as the strongest, so a small error could make them change places.", "The Born charges, as means over directions and each element's atoms, are 4.40 for La, 3.60 for Bi and −2.66 for O. A line's dipole needn't follow from the mean Born charges, since their principal values run from −3.66 to −1.65 for O.", "The remaining notes are on the crystal's structure and ground state.", "Without spin–orbit coupling, a wide gap in r²SCAN of an oxide of Bi is typically within about 10% of the measured edge of absorption."]}, "run_times": {"this_property": ["r²SCAN DFPT Γ-point phonons, permittivity and Born charges with their ground state (20 atoms, 36 k-points, further k-points of its own for the field's response): 66 s on 16 vCPUs (AMD EPYC)."]}}